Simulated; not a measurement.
{"formula": "CaGeO3", "space_group": "P-1", "property": "point defect", "of": {"defect": "Ge on Ca's site", "site": ["Ca", "2i", 0.0652, 0.4325, 0.1678]}, "method": {"name": "r²SCAN supercell at one k-point, searched from several starting structures in PBEsol, corrected for its size, and set against HSE06's band edges", "program": "VASP 6.6.1, with our DFT code for the band edges and the permittivity, and pydefect 0.10.1 for the correction"}, "notes": ["The remaining notes are on the crystal's structure and ground state.", "A crystal with this formula and space group has been made, but this one began from another, predicted structure, and needn't have the same arrangement of atoms.", "The gap in r²SCAN is typically 20 to 30% too narrow, by our tests."], "caution": "Some of these results are doubtful; see the notes after them.", "values": {"host_band_gap_eV": 5.22, "stable_charges": [2, 0], "further_charges_may_be_stable": true, "transition_levels": [{"charges": "+2/0", "above_valence_band_eV": 3.31, "below_conduction_band_eV": 1.91}], "formation_energy_with_fermi_level_at_valence_band_top_eV": {"+2": -4.95, "+1": -1.15, "0": 1.67}, "formation_energy_with_fermi_level_in_mid_gap_eV": 0.27, "growth_for_these_energies": {"favours_the_defect": "most", "chemical_potentials_from_elements_at_0_K_eV": {"Ge": 0.0, "Ca": -4.17}, "in_equilibrium_with": ["the phases into which the crystal would decompose, in its place", "elemental Ge", "solid CaGe₂O₅ from the Materials Project", "solid Ca₂GeO₄ from the Materials Project"]}, "opposite_growth": {"chemical_potentials_from_elements_at_0_K_eV": {"Ge": -3.44, "Ca": -5.89}, "in_equilibrium_with": ["the phases into which the crystal would decompose, in its place", "O₂ gas at 1000 K and 1 bar", "solid CaGe₂O₅ from the Materials Project", "solid Ca₂GeO₄ from the Materials Project"], "adds_to_formation_energy_eV": 1.72}, "capture_of_a_carrier": {"charge_before": 0, "captures": "hole", "zero_phonon_line_eV": 2.82, "relaxation_energy_eV": 1.3, "mean_phonon_energy_meV": 54, "huang_rhys_factor": 24.3, "classical_barrier_to_nonradiative_capture_eV": 0.44, "emission_peak_if_radiative_eV": 1.51, "emission_width_at_300_K_eV": 0.71}}, "structure": {"cell": {"a": 6.835, "b": 6.846, "c": 9.399, "alpha": 84.84, "beta": 70.65, "gamma": 77.32}, "sites": [["Ca", "2i", 0.0652, 0.4325, 0.1678], ["Ca", "2i", 0.2436, 0.2746, 0.4924], ["Ca", "2i", 0.2821, 0.8932, 0.8681], ["Ge", "2i", 0.1505, 0.9091, 0.2162], ["Ge", "2i", 0.2781, 0.7748, 0.4965], ["Ge", "2i", 0.4786, 0.4427, 0.8093], ["O", "2i", 0.0288, 0.2451, 0.7408], ["O", "2i", 0.0905, 0.1015, 0.0964], ["O", "2i", 0.0947, 0.6247, 0.5651], ["O", "2i", 0.1984, 0.9793, 0.3776], ["O", "2i", 0.2246, 0.5455, 0.9171], ["O", "2i", 0.3617, 0.8837, 0.6165], ["O", "2i", 0.3737, 0.3717, 0.2286], ["O", "2i", 0.4096, 0.7788, 0.104], ["O", "2i", 0.4803, 0.358, 0.634]], "relaxed_in": "r²SCAN", "starting_structure": "a calculated one from the Alexandria database"}, "ground_state": {"method": "r²SCAN", "program": "our DFT code", "energy_above_hull_meV_per_atom": 21, "magnetic_order": "none"}, "notes_on_the_results": {"notes": ["Charges from +2 to 0 were calculated, in a supercell of 90 atoms whose images lie 10.7 Å apart. There, at one mean-value k-point, away from Γ, VASP relaxed 13 defect structures with PBEsol, and then, with r²SCAN, the best at each charge that the defect held. A relaxation stops, often at its first step in the second functional, once it is predicted to gain under 4 meV more in the first or 8 meV in the second, and that gain is counted. One that runs out of steps may have up to 50 meV left. The size correction (after Kumagai and Oba) uses a static permittivity of 8.3 to 14.5 by axis. Of three sites it is on the one that is lowest at a charge of +2, by 1.02 and 1.40 eV in PBEsol. Its other charges were started only there, and on another site its levels may differ.", "Aligned by the mean electrostatic potential, HSE06's valence-band top lies 0.78 eV below r²SCAN's, and its conduction-band bottom 0.32 eV above r²SCAN's, whose gap is 4.13 eV with the supercell's settings. Unless it is said below, a deep level stays put while those edges move, so its depth changes by that edge's shift.", "The level (+2/0) takes more than one electron at once (negative U), and there the charge +1 lies 0.49 eV higher.", "At a charge of +2, it has 6 O at 1.90 to 2.02 Å, where Ca had 6 O at 2.31 to 2.42 Å. At a charge of 0, it has 4 O at 2.02 to 2.52 Å, where Ca had 6 O at 2.31 to 2.42 Å (of which 2 O are now 2.64 to 2.69 Å away).", "These energies put the crystal 12 meV per atom above its competing phases of other formulas, which is within the functional's error, so it is taken as level with them, which narrows the chemical potentials' range or fixes them.", "At a charge of 0 the defect can capture a hole from the valence-band top, which frees 2.82 eV. The atoms then move, by 5.2 amu^½ Å in mass-weighted distance, and give 1.30 eV to phonons, so the emission peaks at 1.51 eV. Of that relaxation, 0.38 eV is the correction for the cell's size, mostly for the ions' polarisation beyond it. The motion and its forces are only those within the cell. By the forces that set off that motion, the phonons' mean energy is 54 meV, and so the Huang–Rhys factor is 24. That makes the band 0.62 eV wide at half its height in the cold, and 0.71 eV at 300 K. The two states' parabolas cross 0.44 eV up, which is the classical barrier to capture without light. Any error in HSE06's gap passes into these energies. This capture is at the level (+1/0), 2.82 eV above the valence-band top and 2.40 eV below the conduction-band bottom. That isn't among the levels above, since the state at a charge of +1 misses being stable by 0.49 eV where it comes nearest. In that state, with one unpaired electron and 37% of the atoms' spin on one Ge, it has 6 O at 1.99 to 2.19 Å, where Ca had 6 O at 2.31 to 2.42 Å. Stiff modes rule the phonons' mean energy, so the Huang–Rhys factor is a lower bound. The hole is taken from its band's edge, though by this method it first traps itself in this crystal, by 1.03 eV, which would lower the zero-phonon line by as much. In our tests in GaN, this method's emission peaks were 0.15 to 0.9 eV too low.", "No run was made at a negative charge, since the search stops where PBEsol shows no level of the defect's own for more electrons, so such a state isn't ruled out.", "O₂ is taken as no richer than at 1000 K and 1 bar, and all else is at 0 K. With the Fermi level less than 2.48 eV above the valence-band top its energy is below zero, so it would form until it had pushed the Fermi level back.", "Only the nearest neighbours are listed, so longer bonds may be left out. HSE06 often makes so wide a gap too narrow, by a few tenths of an eV or, in the widest, by over 2 eV, so levels may lie further from one edge or both than is given, and one just inside the true gap may be missed. The edges' error also passes into the formation energies of charged states, and of those with a shallow or localised carrier.", "The remaining notes are on the crystal's structure and ground state.", "The crystal lies 21 meV per atom above another structure of this formula, one from the Materials Project in space group I4_1/a."], "on_the_method": {"known_error": "This sort of defect wasn't checked systematically, but donors' levels deeper than 0.1 eV were 0.4 eV from measured ones on average, and anion vacancies' 0.6 eV; formation energies were 0.5 eV off for Schottky and Frenkel pairs, nearly all in halides, and a like calculation of neutral oxygen vacancies was 0.8 eV off."}}, "run_times": {"this_property": ["Our DFT code, r²SCAN single point (30 atoms, 24 k-points): 34 s on 4 vCPUs (Intel Xeon).", "Our DFT code, HSE06 single point with band energies (30 atoms, 18 k-points, bands at 3 k-points): 4.2 min on 16 vCPUs (Intel Xeon).", "Our DFT code, r²SCAN single point with band energies (30 atoms, 60 k-points, bands at 4 k-points): 9 s on 16 vCPUs (AMD EPYC).", "Our DFT code, r²SCAN DFPT Γ-point phonons, permittivity and Born charges with their ground state (30 atoms, 24 k-points, further k-points of its own for the field's response): 79 s on 16 vCPUs (AMD EPYC).", "pydefect, finite-size charge corrections, 12 runs: 2 to 3 s each on 4 vCPUs (AMD EPYC), summing to 27 s.", "Its runs, timed or not, include those on the perfect crystal, and any on an element, but not those behind its hull of competing phases."]}}